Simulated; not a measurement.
{"formula": "Mg2OSe", "space_group": "Pmmn", "property": "point defect", "of": {"defect": "Se vacancy"}, "method": {"name": "r²SCAN supercell at one k-point, searched from several starting structures in PBEsol, corrected for its size, and set against HSE06's band edges", "program": "VASP 6.6.1, with our DFT code for the band edges and the permittivity, and pydefect 0.10.1 for the correction", "known_error": "Seven anion vacancies' levels were 0.6 eV from measured ones on average; formation energies were 0.5 eV off for Schottky and Frenkel pairs, nearly all in halides, and a like calculation of neutral oxygen vacancies was 0.8 eV off."}, "notes": ["Charges from +2 to −4 were calculated, in a supercell of 64 atoms whose images lie 10.9 Å apart. There, at one mean-value k-point, away from Γ, VASP relaxed 21 defect structures with PBEsol, and then, with r²SCAN, the best at each charge that the defect held. A relaxation stops, often at its first step in the second functional, once it is predicted to gain under 4 meV more in the first or 8 meV in the second, and that gain is counted. One that runs out of steps may have up to 50 meV left. The size correction (after Kumagai and Oba) uses a static permittivity of 12.6 to 15.2 by axis.", "Aligned by the mean electrostatic potential, HSE06's valence-band top lies 0.36 eV below r²SCAN's, and its conduction-band bottom 0.12 eV below r²SCAN's, whose gap is 3.33 eV with the supercell's settings. Unless it is said below, a deep level stays put while those edges move, so its depth changes by that edge's shift.", "The remaining notes are on the crystal's structure and ground state.", "The gap in r²SCAN is typically 20 to 30% too narrow, by our tests."], "caution": "Some of these results are doubtful; see the notes after them.", "values": {"host_band_gap_eV": 3.57, "stable_charges": [2, 1, 0, -1], "transition_levels": [{"charges": "+2/+1", "above_valence_band_eV": 1.72, "below_conduction_band_eV": 1.85}, {"charges": "+1/0", "above_valence_band_eV": 2.31, "below_conduction_band_eV": 1.26}, {"charges": "0/-1", "above_valence_band_eV": 3.56, "below_conduction_band_eV": 0.02}], "formation_energy_with_fermi_level_at_valence_band_top_eV": {"+2": -2.47, "+1": -0.75, "0": 1.56, "-1": 5.12, "-2": 8.71, "-3": 13.06}, "formation_energy_with_fermi_level_in_mid_gap_eV": 1.04, "growth_for_these_energies": {"favours_the_defect": "most", "chemical_potentials_from_elements_at_0_K_eV": {"Se": -2.95}, "in_equilibrium_with": ["the phases into which the crystal would decompose, in its place", "elemental Mg", "solid MgSe from the Materials Project"]}, "opposite_growth": {"chemical_potentials_from_elements_at_0_K_eV": {"Se": -0.03}, "in_equilibrium_with": ["the phases into which the crystal would decompose, in its place", "solid MgSe from the Materials Project", "solid MgSe₂ from the Materials Project"], "adds_to_formation_energy_eV": 2.91}, "unpaired_electrons": {"+2": 0, "+1": 1, "0": 0, "-1": 1}, "capture_of_a_carrier": {"charge_before": 2, "captures": "electron", "zero_phonon_line_eV": 1.85, "relaxation_energy_eV": 0.68, "mean_phonon_energy_meV": 40, "huang_rhys_factor": 16.9, "classical_barrier_to_nonradiative_capture_eV": 0.5, "emission_peak_if_radiative_eV": 1.17, "emission_width_at_300_K_eV": 0.48}}, "structure": {"origin_choice": 2, "cell": {"a": 3.684, "b": 4.047, "c": 8.092}, "sites": [["Mg", "2a", 0.25, 0.25, 0.1697], ["Mg", "2b", 0.25, 0.75, 0.4538], ["O", "2a", 0.25, 0.25, 0.4237], ["Se", "2a", 0.25, 0.25, 0.8339]], "relaxed_in": "r²SCAN", "starting_structure": "a calculated one from the Alexandria database"}, "ground_state": {"method": "r²SCAN", "program": "our DFT code", "energy_above_hull_meV_per_atom": 71, "magnetic_order": "none"}, "notes_on_the_results": {"notes": ["At a charge of +2, its 7 nearest Mg (at first 2.72 to 2.97 Å away) move about 0.15 Å outwards. At a charge of +1, with one unpaired electron, its 7 nearest Mg (at first 2.72 to 2.97 Å away) move about 0.05 Å outwards. At a charge of 0, its 7 nearest Mg (at first 2.72 to 2.97 Å away) move about 0.05 Å inwards. At a charge of −1, with one unpaired electron and 61% of the atoms' spin on four Mg and two Se, its 7 nearest Mg (at first 2.72 to 2.97 Å away) move by up to 0.3 Å inwards.", "At a charge of −2 it or the atoms near it can rearrange, but the best such structure that was found misses being stable by 0.02 eV where it comes nearest: one Mg atom nearby moves 1.6 Å towards the site, and then has 4 Mg at 2.91 Å and 4 Se at 3.14 to 3.19 Å.", "These energies put the crystal 71 meV per atom above its competing phases of other formulas, so it is taken as level with them, which narrows the chemical potentials' range or fixes them.", "At a charge of +2 the defect can capture an electron from the conduction-band bottom, which frees 1.85 eV. The atoms then move, by 2.0 amu^½ Å in mass-weighted distance, and give 0.68 eV to phonons, so the emission peaks at 1.17 eV. Of that relaxation, 0.29 eV is the correction for the cell's size, mostly for the ions' polarisation beyond it. The motion and its forces are only those within the cell. By the forces that set off that motion, the phonons' mean energy is 40 meV, and so the Huang–Rhys factor is 17. That makes the band 0.39 eV wide at half its height in the cold, and 0.48 eV at 300 K. The two states' parabolas cross 0.50 eV up, which is the classical barrier to capture without light. Any error in HSE06's gap passes into these energies. Stiff modes rule the phonons' mean energy, so the Huang–Rhys factor is a lower bound. In our tests in GaN, this method's emission peaks were 0.15 to 0.9 eV too low.", "With the Fermi level at the valence-band top, the formation energy is 17.31 eV at a charge of −4. By these runs that charge is never stable, and in a larger cell the defect may not keep it.", "O₂ is taken as no richer than at 1000 K and 1 bar, and all else is at 0 K. With the Fermi level less than 1.24 eV above the valence-band top its energy is below zero, so it would form until it had pushed the Fermi level back. No growth is in equilibrium with so unstable a crystal. Its own atoms' chemical potentials are on average 0.07 eV higher than those that are used, and one element's may be many times that, which would shift the formation energies, but not the levels.", "The level (0/−1) lies so near the conduction-band bottom that the charge −1 may not be stable. Only the nearest neighbours are listed, so longer bonds may be left out. HSE06 often makes so wide a gap too narrow, by a few tenths of an eV or, in the widest, by over 2 eV, so levels may lie further from one edge or both than is given, and one just inside the true gap may be missed. The edges' error also passes into the formation energies of charged states, and of those with a shallow or localised carrier."]}, "run_times": {"this_property": ["Our DFT code, r²SCAN single point (8 atoms, 72 k-points): 5 s on 4 vCPUs (Intel Xeon 6975P-C).", "Our DFT code, HSE06 single point with band energies (8 atoms, 75 k-points, bands at 3 k-points): 28 s on 16 vCPUs (Intel Xeon).", "Our DFT code, r²SCAN single point with band energies (8 atoms, 160 k-points, bands at 4 k-points): 5 s on 4 vCPUs (AMD EPYC 9R45).", "Our DFT code, r²SCAN DFPT Γ-point phonons, permittivity and Born charges with their ground state (8 atoms, 72 k-points, 500-point k-mesh for the density and further k-points of its own for the field's response): 26 s on 16 vCPUs (AMD EPYC).", "pydefect, finite-size charge corrections, 28 runs: 2 to 4 s each on 4 vCPUs, summing to 77 s.", "Its runs, timed or not, include those on the perfect crystal, and any on an element, but not those behind its hull of competing phases."]}}